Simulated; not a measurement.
{"formula": "CaLa3Y3Se8", "space_group": "R-3m", "property": "orbital make-up of the electronic states", "method": {"name": "r²SCAN+rVV10, with Löwdin's projections of the states", "program": "our DFT code", "known_error": "In our tests on 61 crystals, our DFT code and VASP agreed within 0.05 eV on a centre and 1 point on a share nine times in ten, but another choice of orbitals often changes a share by 10 to 60% of itself, and typically moves a centre by 0.1 eV, or by 0.3 for an early metal's d and 0.7 for a metal's p."}, "notes": ["Our DFT code projects the states on free atoms' orbitals, made orthogonal by Löwdin's method, and our own script averages over energy, so counts and shares are approximate.", "A shell's centre is the mean energy of the middle 80% of its filled states, over all its element's atoms, and its marks are the means around their 10% and 90% points. Its count includes its share of the bonds, so a formally empty shell has one too.", "Energies are from the Fermi level, and states are counted down to −12 eV, or −17 for La 5d, Y 4d and Se 4p. A shell may have gaps between its marks, so its centre is a mean and needn't be a level. Weight in a distant band can pull a mark far out, and the centre too.", "Densities of states are of both spins, and are converged to about 5%, except beside narrow peaks and in dips. Those at the Fermi level are averaged over about 0.1 eV, so beside a steep edge they take in its tail.", "The rest of the states lies in shells that aren't named, such as most elements' outer s, or in no orbital, as between the atoms. Most metals' empty p shells aren't projected on, so their neighbours' counts and shares take in part of that weight.", "The empty d shell of Ca is projected on for the shares, and not for the counts.", "The d shells of Ca, La and Y are wide enough to take in part of the neighbours' states, so their weight in the filled states and at the Fermi level can be too high.", "The f shell of La is empty in the free atom, so its count is mixed in from other states, and its weight in the filled states and at the Fermi level depends much on the projection.", "These states are calculated without spin–orbit coupling, which would split Se 4p."], "values": {"filled_shells": {"La 5d": {"electrons_per_atom": 2.1, "centre_eV": null, "lower_mark_eV": null, "upper_mark_eV": -0.4}, "La 4f": {"electrons_per_atom": 0.2, "centre_eV": -2.69, "lower_mark_eV": -4.8, "upper_mark_eV": -0.2}, "Y 4d": {"electrons_per_atom": 2.0, "centre_eV": null, "lower_mark_eV": null, "upper_mark_eV": -0.4}, "Se 4p": {"electrons_per_atom": 4.7, "centre_eV": -4.24, "lower_mark_eV": -5.5, "upper_mark_eV": -3.1}}, "states_at_the_fermi_level_per_eV_per_atom": 0.27, "mean_states_per_eV_per_atom_in_ranges_from_the_fermi_level": {"−1.5 to 0 eV": 0.18, "−0.3 to 0 eV": 0.25, "0 to 0.3 eV": 0.31, "0 to 1.5 eV": 0.87}, "shares_at_the_fermi_level_percent": {"La 5d": 40, "Y 4d": 34, "La 4f": 10, "Se 4p": 9, "Ca 3d": 2, "the rest": 5}, "states_at_the_fermi_level_per_eV_per_atom_of_its_element": {"Ca 3d": 0.074, "La 5d": 0.53, "La 4f": 0.14, "Y 4d": 0.45, "Se 4p": 0.042}}, "structure": {"cell": {"a": 8.272, "c": 20.679}, "sites": [["Ca", "3a", 0, 0, 0], ["La", "9d", 0.5, 0, 0.5], ["Y", "9e", 0.5, 0, 0], ["Se", "6c", 0, 0, 0.256], ["Se", "18h", 0.163, 0.837, 0.5875]], "relaxed_in": "r²SCAN+rVV10", "starting_structure": "a calculated one from the Alexandria database"}, "ground_state": {"method": "r²SCAN+rVV10", "program": "our DFT code", "energy_above_hull_meV_per_atom": 19, "magnetic_order": "none"}, "notes_on_the_results": {"notes": ["Part of La 5d lies far down, among the s bands, which pull its lower mark down to −10.4 eV, and can pull its centre too, which comes out at −3.70 eV, so neither is given as a value.", "Part of Y 4d lies far down, among the s bands, which pull its lower mark down to −10.8 eV, and can pull its centre too, which comes out at −4.01 eV, so neither is given as a value.", "Within 1.5 eV of the Fermi level the density of states, per eV and atom and averaged over about 0.1 eV, is highest (3.15) at the upper end of that range. Unaveraged, it is under 0.002, as in a gap or a very light band, from about −2.62 to −1.42 eV."]}, "run_times": {"this_property": ["Our DFT code, r²SCAN+rVV10 single point with density of states, 2 runs (15 atoms, 6×6×6 k-mesh, 10×10×10 k-mesh for the density of states): 47 to 56 s each on 16 vCPUs (AMD EPYC).", "Of these, the runs added for the analysis of the shells (methods run: r²SCAN+rVV10) used 15 vCPU-minutes.", "Of these, the runs added for the analysis of the Fermi level (methods run: r²SCAN+rVV10) used 13 vCPU-minutes.", "A calculation may also rest on runs that weren't added for it."]}}